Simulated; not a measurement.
{"formula": "Zr", "space_group": "P6_3/mmc", "property": "the thermal expansion, the Grüneisen parameter, and the volume and bulk modulus when warm", "method": {"name": "quasi-harmonic phonons, starting from the crystal as relaxed in r²SCAN", "program": "The DFT code; the learned potential PET-OMAD; the learned potential PET-MAD; the learned potential PET-OMat", "settings": {"functional": "PBEsol", "axes": false}, "run_in": "PBEsol", "by_quantity": ["bulk modulus: PBEsol, Reuss's bound at 300 K, on the crystal relaxed again in that", "Grüneisen parameter: PBEsol, quasi-harmonic to first order, at 300 K, on the crystal relaxed again in that", "heat capacity: PBEsol, quasi-harmonic to first order, at constant pressure, with the electrons' part, if any, at 300 K, on the crystal relaxed again in that", "linear thermal expansion: PBEsol, quasi-harmonic to first order, at 300 K, on the crystal relaxed again in that; a mean over directions", "mean linear thermal expansion: PBEsol, quasi-harmonic to first order, on the crystal relaxed again in that; a mean over directions"], "in_general": "Phonons at a few wavevectors are calculated with the crystal pulled and pushed, after relaxing it in the chosen functional. Grüneisen's relation gives the expansion, at the volume of 0 K. Further anharmonicity and magnetic disorder are left out. For 50 simple crystals at 300 K, PBEsol and r²SCAN were typically 5–10% off measurement, and one time in ten a quarter off (Adachi, 2009; Corruccini and Gniewek, 1961; others). The DFT code gives the forces and stresses. Our own scripts take the compliance and the phonons by finite differences, and sum over the modes. Learned potentials, on structures that they relaxed, usually guide the choice of wavevectors and swelling.", "caveats": ["Learned potentials only chose its wavevectors and screened its stability.", "This first-order formula was chosen here over the full quasi-harmonic one because it matched measured expansions better, and this crystal may have been among those compared."]}, "structure": {"cell": {"a": 3.246, "c": 5.153}, "sites": [["Zr", "2c", "1/3", "2/3", 0.25]], "relaxed_in": "r²SCAN", "starting_structure": "a measured one from the Crystallography Open Database"}, "values": {"mean_linear_thermal_expansion_at_300_K_by_PBEsol_in_10⁻⁶/K": 5.9, "mean_linear_thermal_expansion_from_300_to_1000_K_by_PBEsol_in_10⁻⁶/K": 6.2, "mean_Grüneisen_parameter_at_300_K_by_PBEsol": 0.94, "thermal_pressure_coefficient_at_300_K_by_PBEsol_in_MPa/K": 1.73, "Reuss_bulk_modulus_at_300_K_by_PBEsol_in_GPa": "96.7 (and 98.1 at 0 K without vibrations)", "heat_capacity_at_constant_pressure_at_300_K_by_PBEsol_in_J/(K·mol_of_atoms)": 25.0, "volume_at_300_K_with_vibrations_by_PBEsol_in_Å³_per_atom": "22.59 (and 22.46 without them)", "mean_linear_thermal_expansion_at_300_K_in_the_full_quasi-harmonic_approximation_by_PBEsol_in_10⁻⁶/K": 6.0, "share_of_the_positive_part_of_the_expansion_at_300_K_that_modes_with_a_negative_Grüneisen_parameter_cancel_by_PBEsol_in_%": 1}, "notes_on_the_results": {"notes": ["Thermal expansion, quasi-harmonic to first order, in the DFT code with PBEsol, after relaxing the crystal again in that method, to 22.46 Å³ per atom. The phonons are frozen waves at 8 special wavevectors, in supercells of up to 12 atoms, with the crystal pulled and pushed by up to 0.8%. The wavevectors were chosen by the learned potentials PET-OMAD and PET-MAD, which give 6.8 and 5.2 × 10⁻⁶/K for the mean coefficient, on structures that the potentials relaxed and DFT didn't. In our tests such a set typically missed a denser one's mean coefficient by 1%, and one time in ten by 4%.", "At 300 K the mean linear coefficient is 5.9 × 10⁻⁶/K. The mean coefficient is 4.3 at 100 K, 5.6 at 200 K, 6.0 at 400 K, 6.1 at 500 K, 6.2 at 700 K, 6.3 at 1000 K and 6.4 at 1300 K, and averages 6.2 from 300 to 1000 K. The modes and the stiffness are kept as at 0 K, so a real crystal's coefficient usually rises further when hot.", "At 300 K the coefficient is the mean Grüneisen parameter, 0.94, times the heat capacity, 1.83 J/(K cm³), over three times the bulk modulus, 97.7 GPa by Reuss's bound, all at the volume that zero-point motion gives at 0 K. The first two multiply to the thermal pressure coefficient, by which the pressure rises at fixed volume: 1.73 MPa/K. The full quasi-harmonic approximation, which lets the crystal soften as it swells and here, as a simplification, takes each frequency as a straight line in the strain, gives 6.0 × 10⁻⁶/K, which is no surer.", "The lowest third of the modes, at 78 cm⁻¹ on average, have a Grüneisen parameter of 0.42, and add 0.9 × 10⁻⁶/K to the mean coefficient. For the middle third (127 cm⁻¹) those are 0.95 and 1.9, and for the highest (168 cm⁻¹) 1.53 and 3.0. In our test, a finer set of wavevectors typically moved such a parameter by under 0.1, but by up to 0.4, and a frequency by up to 6%. The electrons add 0.1 × 10⁻⁶/K to the mean coefficient. Modes with a negative Grüneisen parameter cancel 1% of what the rest adds.", "Zero-point motion changes the static crystal's volume by +0.19%, and warming to 300 K by a further +0.39%, which makes 22.59 Å³ per atom. That takes the bulk modulus from the static crystal's 98.1 GPa to 96.7. The heat capacity at 300 K is 24.9 J/(K·mol of atoms) at constant volume, and 25.0 at constant pressure. Of each, 0.7 is the electrons'.", "The calculated modes' frequencies follow, in cm⁻¹ at the volume of 0 K, with each one's Grüneisen parameter under an even pressure in brackets. At q = (1/6, 0, 0), which stands for 7.4% of the zone: 39 (−0.20), 40 (−0.11), 87 (1.09), 99 (−0.02), 113 (0.38), 157 (2.54). At q = (1/6, 0, 1/3), which stands for 14.8% of the zone: 58 (−0.12), 69 (0.59), 83 (−0.26), 98 (0.53), 121 (1.10), 151 (1.46). At M, which stands for 3.7% of the zone: 68 (0.08), 73 (0.95), 149 (0.69), 159 (1.49), 172 (1.93), 175 (1.73). At q = (1/2, 0, 1/3), which stands for 7.4% of the zone: 90 (0.12), 107 (0.53), 137 (0.78), 141 (1.22), 175 (1.83), 180 (1.50). At q = (1/6, 1/6, 0), which stands for 7.4% of the zone: 65 (0.24), 88 (0.90), 106 (1.03), 146 (1.02), 148 (1.10), 160 (2.10). At q = (1/6, 1/6, 1/3), which stands for 14.8% of the zone: 76 (0.47), 90 (0.86), 126 (0.82), 126 (0.59), 148 (1.40), 164 (1.42). At q = (1/3, 1/6, 0), which stands for 14.8% of the zone: 83 (0.77), 101 (0.84), 141 (1.28), 155 (1.55), 164 (1.62), 185 (1.41). At q = (1/3, 1/6, 1/3), which stands for 29.6% of the zone: 78 (0.55), 102 (1.02), 139 (0.84), 160 (0.93), 172 (1.63), 177 (1.57). Here q is in the reciprocal axes of the conventional cell.", "In DFT the crystal is stable at the wavevectors that were calculated, near the volume that zero-point motion gives it, and hasn't been tested elsewhere. The electrons are smeared by 0.25 eV, which can hide an instability that comes from states near the Fermi level. The crystal is stable throughout the zone in the learned potentials PET-OMAD, PET-MAD and PET-OMat, on structures that the potentials relaxed and DFT didn't. Left out are defects, melting and other changes of phase, and any anharmonicity beyond the modes' shift with strain."], "on_the_method": {"caveats": ["The wavevectors were chosen by the learned potentials PET-OMAD and PET-MAD, which give 6.8 and 5.2 × 10⁻⁶/K for the mean coefficient, on structures that the potentials relaxed and DFT didn't. In our tests such a set typically missed a denser one's mean coefficient by 1%, and one time in ten by 4%.", "For the middle third (127 cm⁻¹) those are 0.95 and 1.9, and for the highest (168 cm⁻¹) 1.53 and 3.0. In our test, a finer set of wavevectors typically moved such a parameter by under 0.1, but by up to 0.4, and a frequency by up to 6%."]}}, "run_times": {"this_calculation": ["PBEsol single point, 35 runs: from 1 s (2 atoms, 245 k-points) to 35 s (12 atoms, 112 k-points) on 4 vCPUs, summing to 10 min.", "PBEsol relaxation, 2 runs (2 atoms): 5 s (2,250 k-points, 6 steps) and 8 s (5,733 k-points, 5 steps) on 4 vCPUs (AMD EPYC).", "The learned potential PET-OMAD, relaxation, and quasi-harmonic phonons in supercells (2-atom unit cell): 19 s on 4 vCPUs (AMD EPYC).", "The learned potential PET-MAD, relaxation, and quasi-harmonic phonons in supercells (2-atom unit cell): 25 s on 4 vCPUs (AMD EPYC).", "The learned potential PET-OMat, relaxation, and quasi-harmonic phonons in supercells (2-atom unit cell): 20 s on 4 vCPUs (AMD EPYC).", "Together these used 46 vCPU-minutes."]}}